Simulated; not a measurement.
{"material": "amorphous Y₅₄Hf₃₄Ti₁₂ oxide", "nominal_atomic_percent": {"Hf": 12.45, "O": 63.37, "Ti": 4.4, "Y": 19.78}, "how_its_cells_were_made": "The learned potential PET-MAD-S 1.6 cooled 6 melts of about 101 atoms (starting temperature 4300 to 4400 K) at 94 to 290 K/ps, with its pressure corrected to DFT's, to 45% of their starting temperature, and then to 300 K in a few ps. VASP, in r²SCAN+rVV10 without spin, then relaxed each glass's atoms and volume at 0 K. Springs kept the hot anions from pairing. So fast a quench leaves more disorder than a real glass has, and the composition may really crystallise or unmix.", "cell": "Number 2 of 6. One cell's values scatter about the glass's.", "atoms_in_the_cell": {"Hf": 12, "O": 64, "Ti": 5, "Y": 20}, "structure": {"method": "A learned potential's quench, last relaxed in r²SCAN+rVV10 by our DFT code.", "cubic_cell_side_angstrom": 11.021, "positions_angstrom": {"Hf": [[6.21, 2.38, 1.71], [1.66, 9.65, 10.93], [9.53, 6.2, 7.75], [4.09, 6.3, 7.68], [10.44, 0.42, 5.17], [1.04, 6.21, 9.71], [1.8, 1.33, 1.98], [5.54, 10.6, 4.52], [0.18, 2.55, 10.55], [9.46, 2.95, 2.33], [10.37, 4.29, 5.19], [1.95, 0.6, 8.62]], "O": [[8.61, 6.36, 3.08], [6.32, 8.96, 3.76], [5.29, 1.53, 5.67], [5.98, 6.84, 7.14], [9.12, 9.1, 3.07], [0.42, 1.94, 8.53], [1.42, 0.82, 10.63], [3.03, 2.86, 6.17], [10.79, 1.62, 1.42], [3.68, 0.31, 7.31], [3.52, 8.32, 7.54], [1.43, 8.12, 4.98], [8.4, 9.87, 0.3], [10.3, 4.09, 0.81], [0.52, 9.97, 1.49], [3.73, 5.97, 5.61], [9.3, 1.24, 3.66], [9.52, 6.17, 5.72], [8.9, 10.82, 8.72], [5.84, 9.78, 6.43], [8.49, 7.98, 8.26], [1.11, 0.13, 6.62], [7.73, 3.39, 6.68], [10.07, 9.45, 5.86], [3.34, 10.23, 9.59], [1.12, 4.11, 9.71], [6.08, 1.57, 8.45], [5.08, 3.7, 0.73], [1.98, 3.02, 0.87], [3.05, 10.91, 1.53], [0.07, 3.67, 3.36], [8.13, 1.64, 1.24], [3.0, 8.51, 0.92], [2.31, 5.63, 8.21], [4.74, 6.06, 9.59], [10.77, 2.34, 5.84], [8.56, 0.7, 6.13], [10.31, 4.31, 7.33], [9.14, 2.58, 9.88], [6.63, 5.38, 5.14], [5.7, 8.11, 0.59], [0.97, 0.26, 3.79], [8.64, 3.81, 4.1], [5.93, 9.56, 9.16], [0.2, 7.28, 8.02], [7.72, 5.37, 8.54], [0.77, 9.9, 9.01], [0.83, 6.77, 3.01], [2.97, 2.16, 3.39], [5.74, 0.9, 0.38], [2.96, 5.15, 3.09], [10.13, 5.8, 9.68], [5.98, 6.31, 2.76], [7.71, 4.07, 1.68], [6.32, 0.86, 3.24], [5.08, 4.18, 7.4], [3.66, 10.26, 4.34], [6.0, 3.44, 3.51], [3.6, 7.58, 3.49], [0.58, 7.93, 10.69], [3.21, 2.39, 8.75], [2.41, 5.78, 0.23], [8.11, 6.94, 0.0], [1.18, 5.14, 5.39]], "Ti": [[2.22, 6.43, 4.39], [7.29, 5.11, 3.31], [4.58, 9.79, 7.94], [6.72, 4.88, 6.97], [4.73, 2.11, 7.48]], "Y": [[1.48, 3.72, 7.46], [3.48, 3.96, 10.39], [7.37, 2.14, 4.86], [2.19, 9.21, 3.0], [5.42, 7.26, 4.81], [8.52, 4.79, 10.69], [1.14, 4.9, 1.88], [9.71, 8.84, 9.87], [7.53, 8.0, 1.9], [4.04, 3.81, 4.45], [1.06, 8.92, 6.95], [8.06, 9.79, 7.05], [2.65, 0.96, 5.22], [7.58, 0.73, 10.23], [6.55, 7.36, 9.56], [10.17, 7.67, 4.2], [4.73, 10.03, 0.28], [4.14, 6.69, 1.43], [9.34, 2.17, 7.73], [9.53, 10.82, 1.92]]}}, "density": {"method": "The volume that VASP's r²SCAN+rVV10 gave after the learned potential's quench.", "known_error": "It was 4% from the measured density (root mean square) in 45 oxide glasses and dense films.", "g_per_cm3": 6.43}, "thermal_conductivity": {"method": "Calculated by the harmonic theory of Allen and Feldman, in r²SCAN+rVV10 without spin, by our plane-wave PAW DFT code. That relaxed the cell's atoms again at its volume, to 0.003 eV/Å, and found its force constants by perturbation theory, at 500 eV and Γ. They were interpolated to 4×4×4 wavevectors, with the long-ranged forces of the Born charges. A mode's diffusivity sums its couplings to the others by the heat flux, and we gave that sum's delta function a Gaussian's standard deviation of 1.1 meV, which is four spacings of the lower half of the modes. The modes have Bose–Einstein statistics, and the structure is frozen at every temperature. Anharmonicity, the long free paths of sound waves, any electrons' heat and a film's interfaces are left out.", "known_error": "It usually reads low, and it failed its check on films. For about 55 bulk oxide glasses at room temperature, it gave a median 0.8 of the measured value, and 0.65 to 1.1 for eight in ten. About a quarter of those were measured as diffusivities, which we multiplied by our own heat capacities. For 19 oxide and nitride films the median was 0.8 too, but that range was 0.5 to 1.6, and it predicted the changes between one laboratory's films no better than assuming none. In–Zn and In–Ga–Zn oxides read 0.45 to 0.75, and no oxide of Hf or Zr could be checked. Other temperatures are nearly unchecked, and the cold values can be much lower still, as Si₃N₄'s was at 100 K.", "cautions": ["Some of these results are doubtful; see the notes after them."], "at_300_k_w_per_m_k": 0.876, "along_x_y_and_z_at_300_k_w_per_m_k": [0.832, 0.9, 0.897], "by_temperature_w_per_m_k": {"100 K": 0.433, "150 K": 0.605, "200 K": 0.728, "250 K": 0.815, "300 K": 0.876, "400 K": 0.951, "500 K": 0.991, "600 K": 1.02}, "notes_on_the_results": {"cautions": ["In this cell, some interpolated modes away from Γ are imaginary, and are left out."]}}, "dielectric_response": {"method": "Perturbation theory in r²SCAN+rVV10 by our DFT code, on a shifted 2×2×2 mesh, with the ions' part from the harmonic modes at Γ. One soft mode can dominate that part in a cell.", "known_error": "These weren't themselves checked against measurements. In 356 oxide cells both constants were a median 2% above those of a method in VASP, whose static constant erred by about 25% against measured oxides. That one was 1.6 to 1.8 times too high for five of nine films with much La or Zr, and only 0.4 to 0.6 of the four highest measured constants, those of Nb₂O₅, SrTa₂O₆, LaLuO₃ and a bismuth borate.", "electronic_dielectric_constant": 4.22, "static_dielectric_constant": 22.0, "mean_born_charges_e": {"Hf": 4.85, "O": -2.47, "Ti": 4.67, "Y": 3.83}}, "notes_on_the_results": {"remarks": ["2 of the 6 melts showed Bragg peaks at first, and ended amorphous only when cooled again, faster."]}, "run_times": ["r²SCAN+rVV10 relaxation, perturbation theory with a field and Allen–Feldman sums in our DFT code (101 atoms): 684 s on 16 vCPUs (AMD EPYC)."]}